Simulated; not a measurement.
{"formula": "Rb2Pd3Se4", "space_group": "Fddd", "property": "point defect", "of": {"defect": "interstitial Rb"}, "method": {"name": "r²SCAN+rVV10 supercell at one k-point, searched from several starting structures in PBEsol, corrected for its size, and set against HSE06's band edges", "program": "VASP 6.6.1, with our DFT code for the band edges and the permittivity, and pydefect 0.10.1 for the correction"}, "notes": ["Charges from +1 to −1 were calculated, in a supercell of 54 atoms whose images lie 11.0 Å apart. There, at one mean-value k-point, away from Γ, VASP relaxed six defect structures with PBEsol, and then, with r²SCAN+rVV10, the best at each charge that the defect held. A relaxation stops, often at its first step in the second functional, once it is predicted to gain under 4 meV more in the first or 8 meV in the second, and that gain is counted. One that runs out of steps may have up to 50 meV left. The size correction (after Kumagai and Oba) uses a static permittivity of 8.7 to 10.7 by axis.", "Only its likeliest places were calculated, so a lower one may have been missed. Only the nearest neighbours are listed, so longer bonds may be left out."], "caution": "Some of these results are doubtful; see the notes after them.", "structure": {"origin_choice": 2, "cell": {"a": 6.36, "b": 11.051, "c": 26.861}, "sites": [["Rb", "16g", 0.125, 0.125, 0.5502], ["Pd", "8a", 0.125, 0.125, 0.125], ["Pd", "16g", 0.125, 0.125, 0.3746], ["Se", "32h", 0.1217, 0.2914, 0.0637]], "relaxed_in": "r²SCAN+rVV10", "starting_structure": "a calculated one from the Materials Project"}, "values": {"host_band_gap_eV": 1.63, "stable_charges": [1, 0], "further_charges_may_be_stable": true, "transition_levels": [{"charges": "+1/0", "above_valence_band_eV": null, "below_conduction_band_eV": null}], "formation_energy_with_fermi_level_at_valence_band_top_eV": {"+1": 1.62, "0": null}, "formation_energy_with_fermi_level_in_mid_gap_eV": 2.44, "growth_for_these_energies": {"favours_the_defect": "most", "chemical_potentials_from_elements_at_0_K_eV": {"Rb": -1.57}, "in_equilibrium_with": ["elemental Pd", "solid Rb₂PdSe₂ from the Materials Project"]}, "opposite_growth": {"chemical_potentials_from_elements_at_0_K_eV": {"Rb": -2.42}, "in_equilibrium_with": ["solid PdSe₂ (structure by analogy)", "solid PdSe from the Materials Project"], "adds_to_formation_energy_eV": 0.84}, "unpaired_electrons": {"+1": 0, "0": 1}}, "ground_state": {"method": "r²SCAN+rVV10", "program": "our DFT code", "energy_above_hull_meV_per_atom": 0, "magnetic_order": "none"}, "notes_on_the_results": {"notes": ["Aligned by the mean electrostatic potential, HSE06's valence-band top lies 0.32 eV below r²SCAN+rVV10's, and its conduction-band bottom 0.27 eV above r²SCAN+rVV10's, whose gap is 1.04 eV with the supercell's settings. Unless it is said below, a deep level stays put while those edges move, so its depth changes by that edge's shift.", "It isn't known whether the defect can turn negative.", "At a charge of +1, it has 4 Se at 2.91 to 3.16 Å and 2 Rb at 3.12 to 3.14 Å. At a charge of 0 the defect has the localised electron. 35% of its orbital is on one Pd, with 32% in all on four Se nearby. The Pd's 4 bonds to Se, of 2.46 to 2.51 Å, lengthen by between 0.12 and 0.17 Å.", "From its element at 0 K, whatever else that would form, it costs 1.57 eV less.", "The following capture's numbers are only for information, and aren't settled, since the energy of one of its two charges isn't. At a charge of 0 the defect can capture a hole from the valence-band top, which frees 1.40 eV. The atoms then move, by 2.9 amu^½ Å in mass-weighted distance, and give 0.42 eV to phonons, so the emission peaks at 0.98 eV. Of that relaxation, 0.02 eV is the correction for the cell's size, mostly for the ions' polarisation beyond it. The motion and its forces are only those within the cell. By the forces that set off that motion, the phonons' mean energy is 20 meV, and so the Huang–Rhys factor is 21. That makes the band 0.22 eV wide at half its height in the cold, and 0.36 eV at 300 K. The two states' parabolas cross 0.56 eV up, which is the classical barrier to capture without light. Any error in HSE06's gap passes into these energies.", "At a charge of 0 the electron is loosely trapped. In our tests such ones came out up to 1.1 eV deeper than in HSE06, so that charge's energy and levels aren't settled.", "These numbers aren't settled, and are only for information. With the Fermi level at the valence-band top, the formation energy came out at 3.02 eV at a charge of 0. A localised carrier's energy is from an orbital of the distorted cell without it, and moves with its band edge from r²SCAN to HSE06. Counted from the valence-band top, the runs put the level (+1/0) at 1.40 eV.", "The remaining notes are on the crystal's structure and ground state.", "At its size, the gap in r²SCAN+rVV10 is typically 20 to 40% too narrow, by our tests, and can be under half the real one."], "on_the_method": {"known_error": "This sort of defect wasn't checked systematically, but donors' levels deeper than 0.1 eV were 0.4 eV from measured ones on average, and anion vacancies' 0.6 eV; formation energies were 0.5 eV off for Schottky and Frenkel pairs, nearly all in halides, and a like calculation of neutral oxygen vacancies was 0.8 eV off."}}, "run_times": {"this_property": ["Our DFT code, r²SCAN single point, 2 runs (18 atoms): 17 s (20 k-points) and 32 s (96 k-points) on 4 vCPUs (AMD EPYC).", "Our DFT code, r²SCAN single point with band energies, 3 runs (18 atoms, 20 k-points): from 12 s (bands at 34 k-points) to 15 s (bands at 43 k-points) on 16 vCPUs (AMD EPYC), summing to 40 s.", "Our DFT code, HSE06 single point with band energies (18 atoms, 50 k-points, bands at 4 k-points): 5.9 min on 32 vCPUs (AMD EPYC).", "Our DFT code, r²SCAN single point with band energies (18 atoms, 75 k-points, bands at 4 k-points): 14 s on 4 vCPUs (AMD EPYC).", "Our DFT code, r²SCAN DFPT Γ-point phonons, permittivity and Born charges with their ground state (18 atoms, 75 k-points, further k-points of its own for the field's response): 2.0 min on 16 vCPUs (AMD EPYC).", "pydefect, finite-size charge corrections, 9 runs: 2 s each on 4 vCPUs (AMD EPYC), summing to 18 s.", "Its runs, timed or not, include those on the perfect crystal, and any on an element, but not those behind its hull of competing phases."]}}